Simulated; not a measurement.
{"material": "an amorphous solid of 15.0% As, 10.0% Si, 75.0% Te by atoms", "nominal_atomic_percent": {"As": 15.0, "Si": 10.0, "Te": 75.0}, "how_its_cells_were_made": "A learned potential (a NEP) cooled 6 melts of about 100 atoms (starting temperature 1200 K) at 0.7 K/ps, under 0.3 GPa, and another, PET-MAD, annealed them. VASP, in r²SCAN+rVV10 without spin, then relaxed each glass's atoms and volume at 0 K. The melts were cooled under a load, which was chosen to bring six trial glasses near their measured densities. So fast a quench leaves more disorder than a real glass has, and the composition may really crystallise or unmix.", "cell": "Number 4 of 6. One cell's values scatter about the glass's.", "atoms_in_the_cell": {"As": 16, "Si": 10, "Te": 77}, "structure": {"method": "A learned potential's quench, last relaxed in r²SCAN+rVV10 by our DFT code.", "cubic_cell_side_angstrom": 15.337, "positions_angstrom": {"As": [[6.25, 0.83, 8.2], [5.2, 12.71, 2.85], [1.79, 0.81, 14.78], [5.36, 6.35, 2.11], [5.32, 5.67, 7.48], [5.73, 4.59, 9.71], [11.63, 10.1, 9.06], [3.24, 13.32, 4.32], [4.27, 6.33, 10.74], [10.5, 2.52, 12.79], [1.94, 13.97, 10.46], [3.1, 1.92, 11.17], [9.97, 8.3, 9.26], [10.71, 1.35, 14.98], [8.07, 14.0, 5.83], [10.12, 4.69, 13.92]], "Si": [[0.56, 11.84, 8.16], [14.47, 8.87, 6.43], [9.28, 5.59, 11.88], [5.08, 8.32, 9.49], [12.52, 11.36, 1.35], [1.6, 9.89, 8.97], [12.46, 5.17, 13.65], [4.7, 9.52, 3.63], [14.17, 2.44, 4.43], [3.71, 3.37, 9.31]], "Te": [[4.43, 13.1, 14.83], [11.58, 0.18, 10.74], [10.59, 14.13, 14.22], [9.99, 11.32, 10.8], [6.27, 15.05, 3.19], [14.96, 5.25, 6.73], [3.04, 0.64, 3.83], [10.39, 2.54, 3.94], [14.08, 14.4, 13.86], [7.16, 11.86, 14.93], [1.04, 3.28, 5.39], [5.12, 3.7, 2.22], [9.49, 4.36, 9.68], [2.15, 6.55, 1.4], [6.99, 7.6, 8.0], [12.45, 3.87, 5.59], [10.72, 7.73, 11.77], [3.6, 9.25, 7.62], [0.55, 6.92, 12.85], [0.68, 7.34, 5.1], [7.03, 6.58, 12.51], [8.73, 14.49, 1.85], [13.0, 6.09, 11.31], [12.38, 1.99, 8.74], [1.0, 0.2, 2.02], [9.27, 9.75, 14.79], [13.87, 3.07, 13.64], [13.82, 15.34, 5.08], [11.9, 4.57, 1.77], [4.4, 1.03, 14.98], [1.41, 12.61, 2.61], [14.92, 10.65, 11.85], [4.11, 2.07, 7.17], [15.08, 10.44, 15.02], [6.87, 4.22, 5.88], [8.84, 5.88, 4.88], [6.39, 4.84, 14.71], [14.13, 9.69, 2.28], [3.47, 10.47, 15.02], [6.34, 11.12, 4.73], [10.78, 10.74, 6.65], [2.95, 7.0, 14.14], [5.49, 9.4, 1.19], [8.13, 1.25, 6.33], [12.18, 8.27, 5.66], [7.63, 11.84, 9.35], [14.36, 12.73, 10.04], [4.8, 7.18, 4.56], [0.62, 0.94, 10.68], [4.34, 3.34, 13.31], [0.29, 4.33, 11.76], [13.04, 6.63, 0.28], [9.7, 13.31, 7.81], [5.78, 13.76, 7.17], [2.16, 5.39, 9.21], [14.53, 0.48, 7.81], [8.01, 2.26, 12.05], [8.18, 13.53, 12.97], [13.38, 13.82, 1.13], [5.69, 10.1, 11.11], [9.3, 9.17, 2.13], [2.39, 10.42, 11.33], [10.86, 15.12, 3.77], [10.52, 11.67, 2.88], [14.77, 11.34, 5.99], [14.91, 8.31, 8.88], [12.16, 10.4, 14.37], [2.38, 3.84, 1.61], [10.95, 6.19, 8.04], [2.15, 13.74, 7.81], [4.42, 15.07, 10.73], [1.49, 13.69, 13.89], [8.28, 1.62, 0.58], [8.91, 0.2, 10.23], [2.31, 10.17, 4.02], [14.0, 2.7, 1.9], [8.06, 6.05, 2.16]]}}, "density": {"method": "The volume that VASP's r²SCAN+rVV10 gave after the learned potential's quench.", "known_error": "It was about 4% under the measured density in 32 chalcogenide glasses and films.", "g_per_cm3": 5.2}, "thermal_conductivity": {"method": "Calculated by the harmonic theory of Allen and Feldman, in r²SCAN+rVV10 without spin, by our plane-wave PAW DFT code. That relaxed the cell's atoms again at its volume, to 0.003 eV/Å, and found its force constants by perturbation theory, at 300 eV and Γ. They were interpolated to 4×4×4 wavevectors, with the long-ranged forces of the Born charges. A mode's diffusivity sums its couplings to the others by the heat flux, and we gave that sum's delta function a Gaussian's standard deviation of 0.28 meV, which is four spacings of the lower half of the modes. The modes have Bose–Einstein statistics, and the structure is frozen at every temperature. Anharmonicity, the long free paths of sound waves, any electrons' heat and a film's interfaces are left out.", "known_error": "It usually reads low, and it failed its check on changes. For about 35 chalcogenide glasses and films at room temperature, it gave a median of about 0.75 of the measured value, and 0.6 to 1.15 for eight in ten. Most bulk selenides read about 0.7, as did Ge₂Sb₂Te₅, the best-measured film, while one laboratory's films and two Te-rich glasses mostly read high. It followed the changes among bulk Ge–Ga–Se glasses, but among like tellurides it did worse than assuming none. Other temperatures are unchecked, and many such glasses soften or crystallise below 600 K.", "at_300_k_w_per_m_k": 0.122, "along_x_y_and_z_at_300_k_w_per_m_k": [0.127, 0.128, 0.111], "by_temperature_w_per_m_k": {"100 K": 0.116, "150 K": 0.119, "200 K": 0.121, "250 K": 0.122, "300 K": 0.122, "400 K": 0.122, "500 K": 0.123, "600 K": 0.123}}, "dielectric_response": {"method": "Perturbation theory in r²SCAN+rVV10 by our DFT code, on one shifted k-point, with the ions' part from the harmonic modes at Γ. One soft mode can dominate that part in a cell.", "known_error": "These weren't checked against measurements, and defect levels in a quenched cell's gap can inflate them. In 99 chalcogenide cells the electronic constant was a median 6% above that of a method in VASP, and the static one 9%. In this cell, the program warned that the k-points may be too few for this response.", "electronic_dielectric_constant": 16.1, "static_dielectric_constant": 29.7, "mean_born_charges_e": {"As": 0.99, "Si": 1.96, "Te": -0.46}}, "run_times": ["r²SCAN+rVV10 relaxation, perturbation theory with a field and Allen–Feldman sums in our DFT code (103 atoms): 3,212 s on 16 vCPUs (AMD EPYC)."]}